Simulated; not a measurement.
{"material": "bilayer CuTe₂Br", "family": "bilayers of layered halides, oxides and other crystals", "design": {"layer": "CuTe2Br"}, "joint": "bilayer CuTe₂Br", "method": "Two layers in vacuum, at 0 K, with their atoms and lattice relaxed in r²SCAN+rVV10 (PAW, 500 eV, and 700 eV for the lattice). They are also pressed up to 1.2 Å closer and relaxed again, and the lower minimum is kept. Stiffnesses are those between the layers' centres of mass, with each plane of atoms free to move as a whole, and that for shear is the mean of two directions. The parted layers keep the joint's lattice. Where a crystal has two unlike gaps that alternate, only one is calculated. Band gaps are found on a k-mesh, where any spin–orbit shift is r²SCAN's, and any shift to HSE06 is interpolated from a mesh that may be coarser. Energies and forces have no spin–orbit coupling or dipole correction. No other stacking, magnetic order or charge-density wave is sought.", "check_against_measurements": {"summary": "The gap was compared with those of 43 bulk crystals (Crystallography Open Database), 36 of them with halogens outermost. On the 40 that gave a value it was 0.02 Å too wide on average, and 0.11 Å off in a change between two of them, against 1.0 Å for predicting none. Only three had gaps under 2 Å, which came out about 0.16 Å too narrow, and without them the error is 0.09 Å against 0.46. All but one had at most 8 atoms in a layer's cell, as only half of the list does. The comparison leaves out hydroxides, which are unchecked, and five layers with pnictogens outermost that had been compared earlier, one of which was 1.1 Å wider than its bulk crystal. The stiffnesses were compared with 13 crystals' each, nearly all from a bulk crystal's elastic constants or vibrations, which needn't be a bilayer's. A change in the shear stiffness was off by a factor of 2.3, against 2.7 for predicting none, and one in the normal stiffness by a factor of 2.6, which is no better than predicting none. Without that same pnictogen the factors are 1.5 and 1.9. The work of separation is unchecked.", "properties": {"gap between the layers": {"bar": "met", "least_change_taken_as_resolved": "0.35 Å"}}, "failed": {"normal stiffness": "an error in a change of 0.96 in the logarithm, against a bar of 0.25 and 0.88 for predicting no change"}}, "start": "The layers began as they lie in a library's structure of the crystal, in space group 14, which a learned potential had relaxed. Their gap began at 2.80 Å. Once relaxed, they were pressed 1.1 Å closer and relaxed again, which led to the same energy, within 0.002 J/m².", "spins": "The calculation has no spin polarisation, since parallel spins didn't lower the energy of one layer, as it began, by over 5 meV a cell.", "k_mesh": [11, 7], "values": {"normal_stiffness_GPa_per_nm": 57.7, "breathing_mode_per_cm": 32.1, "breathing_mode_share_of_rigid_motion": 0.96, "shear_stiffness_GPa_per_nm": 21.1, "shear_modes_per_cm": [16.3, 21.7], "gap_between_outermost_nuclei_angstrom": 2.536, "nearest_atoms": "Te–Br", "nearest_distance_angstrom": 3.47, "work_of_separation_J_per_m2": 0.323, "rigid_pull_angstrom_and_J_per_m2": [[-0.3595, 0.0557], [-0.1795, 0.0118], [0.0005, 0.0], [0.1805, 0.0086], [0.3605, 0.029], [0.5405, 0.0555], [0.7205, 0.0842], [0.9005, 0.1126], [1.0805, 0.1393]], "one_layer_as_it_lies_in_the_joint": {"method": "HSE06 plus r²SCAN's spin–orbit shift", "band_gap_eV": 1.83}, "bilayer": {"method": "HSE06 plus r²SCAN's spin–orbit shift", "band_gap_eV": 1.48}}, "structure_before_relaxing": {"lattice_angstrom": [[5.1985, 0.0, 0.0], [0.0, 8.4517, 0.0], [0.0, 0.0, 22.68]], "symbols": ["Cu", "Te", "Br", "Te", "Br", "Te", "Cu", "Te", "Cu", "Br", "Te", "Br", "Te", "Cu", "Te", "Te"], "positions_angstrom": [[1.871, 2.779, 8.509], [0.098, 1.374, 9.687], [0.663, 4.324, 7.001], [3.638, 1.366, 7.332], [3.262, 4.284, 9.942], [1.039, 7.241, 9.612], [4.47, 5.829, 8.435], [2.697, 7.233, 7.256], [3.327, 3.063, 14.171], [1.936, 1.559, 12.738], [5.1, 4.468, 12.993], [4.536, 1.519, 15.679], [1.561, 4.476, 15.348], [0.728, 0.014, 14.245], [4.16, 7.053, 13.068], [2.501, 7.061, 15.424]], "layer": [0, 0, 0, 0, 0, 0, 0, 0, 1, 1, 1, 1, 1, 1, 1, 1]}, "structure": {"lattice_angstrom": [[5.0605, 0.0094, 0.0], [0.0153, 8.2917, 0.0], [0.0, 0.0, 22.68]], "symbols": ["Cu", "Te", "Br", "Te", "Br", "Te", "Cu", "Te", "Cu", "Br", "Te", "Br", "Te", "Cu", "Te", "Te"], "positions_angstrom": [[1.744, 2.784, 8.573], [0.033, 1.378, 9.788], [0.505, 4.242, 7.066], [3.509, 1.37, 7.438], [3.016, 4.265, 10.072], [0.98, 7.101, 9.775], [4.315, 5.717, 8.567], [2.564, 7.116, 7.405], [3.328, 2.958, 14.107], [2.055, 1.476, 12.608], [5.038, 4.363, 12.891], [4.566, 1.499, 15.613], [1.562, 4.371, 15.241], [0.756, 0.024, 14.112], [4.107, 6.932, 12.905], [2.523, 6.917, 15.275]], "layer": [0, 0, 0, 0, 0, 0, 0, 0, 1, 1, 1, 1, 1, 1, 1, 1]}, "run_times": ["r²SCAN+rVV10 single points, 2 runs (8 atoms): 19 to 38 s each on 16 vCPUs (AMD EPYC).", "r²SCAN+rVV10 relaxation of the lattice in the DFT code, 2 runs (16 atoms): 272 to 500 s each on 16 vCPUs (AMD EPYC).", "r²SCAN+rVV10 relaxation, 3 runs (8 to 16 atoms): 28 to 184 s each on 16 vCPUs (AMD EPYC).", "r²SCAN+rVV10 single points, 9 runs (16 atoms): 53 to 596 s each on 16 vCPUs (AMD EPYC).", "r²SCAN+rVV10 band edges, 4 runs (8 to 16 atoms): 15 to 57 s each on 16 vCPUs (AMD EPYC, Intel Xeon).", "r²SCAN spin–orbit band edges (8 atoms): 93 s on 16 vCPUs (AMD EPYC).", "HSE06 band edges, 2 runs (8 to 16 atoms): 306 to 2,325 s each on 16 vCPUs (Intel Xeon).", "r²SCAN spin–orbit band edges (16 atoms): 114 s on 60 vCPUs (AMD EPYC)."]}